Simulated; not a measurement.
{"formula": "Na3Ag3NiF8", "space_group": "R-3m", "property": "magnetic ground state among collinear orders", "method": {"name": "r²SCAN+U (U = 2.4 eV on Ni)", "program": "dft", "known_error": "On oxides and halides with a U in our tests, it told rightly whether a magnet has a net moment or is an antiferromagnet in 158 of 184, missed measured ordered moments by 0.3 μB on average, and gave an order to 10 of 11 that really have none. Its competing phases and elements may have used any of our builds. Put on one zero, their energies agreed within 0.13 meV per atom in nine of ten, but about one magnetic run in fifty ended in another state."}, "notes": ["The moments are spins alone, and a site's is that within a sphere whose radius is about 0.4 of its atom's shortest bond.", "A label such as F2 counts that element's sites, in the structure's order.", "In our tests on five chlorides and bromides, the gap in r²SCAN with a U was up to 1.5 eV too narrow. We have tested no fluoride, whose gap may be several eV too narrow."], "caution": "Some of these results are doubtful; see the notes after them.", "structure": {"cell": {"a": 6.471, "c": 17.301}, "sites": [["Na", "9d", 0.5, 0, 0.5], ["Ag", "9e", 0.5, 0, 0], ["Ni", "3b", 0, 0, 0.5], ["F", "6c", 0, 0, 0.2387], ["F", "18h", 0.1476, 0.8524, 0.5665]], "relaxed_in": "r²SCAN+U (U = 2.4 eV on Ni)", "starting_structure": "a calculated one from the Alexandria database"}, "values": {"magnetic_order": "ferromagnetic", "kind_of_order_is_decided_in_this_method": false, "net_moment_μB_per_formula_unit": 2.0, "magnetisation_T": 0.11, "site_moments_μB": {"Ni": 1.74, "F2": 0.03}, "list_of_orders": [{"order": "spins opposed in 2/3 of the Ni–Ni pairs at 6.47 Å and 2/3 at 6.87 Å", "energy_meV_per_magnetic_atom": -0.2}, {"order": "spins opposed in 2/3 of the Ni–Ni pairs at 6.47 Å and 1/3 at 6.87 Å", "energy_meV_per_magnetic_atom": -0.2}, {"order": "spins opposed in none of the Ni–Ni pairs at 6.47 Å and all at 6.87 Å", "energy_meV_per_magnetic_atom": -0.1}, {"order": "parallel spins", "energy_meV_per_magnetic_atom": 0}]}, "ground_state": {"method": "r²SCAN+U", "program": "dft", "energy_above_hull_meV_per_atom": 19}, "notes_on_the_results": {"notes": ["By their coarse meshes of k-points, the list's energies can be several meV off.", "The lowest orders that were compared lie within 1 meV per magnetic atom of each other, so in this method the crystal would order only below about 10 K, if at all, unless other pairs of spins couple more strongly.", "The crystal's relaxation began in space group C2/m with 15 atoms in the primitive cell, and ended within 0.03 Å of the higher symmetry of space group R-3m.", "The magnetic order is undecided, since the lowest states are too close to rank with confidence. One of them has opposed spins and no net moment, and the values are for another.", "No state is clearly lower than this one, of those found from five collinear starts. The list's distances and energies, per Ni, are from rougher runs with fewer k-points, on the structure relaxed from parallel spins. With the two compared states relaxed and with the full k-points, the best other state lies 0.2 meV per Ni lower. That is so slight that parallel spins are shown by convention. The list leaves out the state without moments, which lies at +3033."]}}